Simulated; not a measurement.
{"formula": "LiPaS3", "space_group": "C2/m", "property": "spin–orbit splittings at the band edges", "method": {"name": "r²SCAN with spin–orbit coupling", "program": "dft", "known_error": "In our tests on 11 semiconductors with no atom heavier than tellurium, r²SCAN's split-off energies were typically 5% under the measured ones (in Carrier and Wei, arXiv:cond-mat/0403409), while its gaps are usually too narrow, and its spin splittings have had only one test against measurement (Sakano et al., arXiv:1205.3005)."}, "notes": ["The bands, and so the gap, were made self-consistent with spin–orbit coupling, with no atom moved.", "The crystal has an inversion, which with time reversal keeps every level twofold, so no band's spins are split.", "Coordinates of k are in the reciprocal axes of the conventional cell.", "The remaining notes are on the crystal's structure and ground state.", "Few compounds of Pa have been made, so a missing competing phase is likelier than usual.", "The gap in r²SCAN+rVV10 is typically 20 to 30% too narrow, by our tests.", "With spin–orbit coupling a gap in r²SCAN+rVV10 is usually too narrow, so it needn't be nearer the real one than the gap without."], "structure": {"cell": {"a": 6.739, "b": 12.101, "c": 6.301, "beta": 109.51}, "sites": [["Li", "4g", 0, 0.1563, 0], ["Pa", "4h", 0, 0.3376, 0.5], ["S", "4i", 0.2716, 0, 0.2572], ["S", "8j", 0.2431, 0.3119, 0.2518]], "relaxed_in": "r²SCAN+rVV10", "starting_structure": "a calculated one from the Alexandria database"}, "values": {"r²SCAN_gap_without_the_coupling_eV": 2.05, "r²SCAN_gap_with_the_coupling_eV": 1.89, "valence_top_at": "near k = (0.08, 0, 0.29)", "conduction_bottom_at": "near k = (0.19, 0.5, −0.19)", "valence_spin_splitting_meV": 0, "valence_spin_splitting_coefficient_α_eV_Å": 0, "conduction_spin_splitting_meV": 0, "conduction_spin_splitting_coefficient_α_eV_Å": 0}, "ground_state": {"method": "r²SCAN+rVV10", "program": "dft", "energy_above_hull_meV_per_atom": 44, "magnetic_order": "none"}, "notes_on_the_results": {"notes": ["Without the coupling, neither edge is a threefold level that lies clear of the other bands, so no split-off energy is given."]}, "run_times": {"this_property": ["r²SCAN single point, 2 runs (10 atoms): 14 s (36 k-points) and 17 s (180 k-points) on 4 vCPUs (Intel Xeon).", "r²SCAN single point with band energies (10 atoms, 36 k-points, bands at 98 k-points): 11 s on 16 vCPUs (Intel Xeon).", "r²SCAN single point with band energies (10 atoms, 36 k-points, bands at 37 k-points): 10 s on 4 vCPUs (AMD EPYC).", "r²SCAN+SOC single point with band energies (10 atoms, 36 k-points, with a search for the band edges over many further k-points): 9 s on 16 vCPUs (Intel Xeon).", "Together these used 8.1 vCPU-minutes."]}}